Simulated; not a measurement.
{"formula": "YSc2MgC", "space_group": "P4/mmm", "property": "orbital make-up of the electronic states", "method": {"name": "r²SCAN, with Löwdin's projections of the states", "program": "our DFT code", "known_error": "In our tests on 61 crystals, our DFT code and VASP agreed within 0.05 eV on a centre and 1 point on a share nine times in ten, but another choice of orbitals often changes a share by 10 to 60% of itself, and typically moves a centre by 0.1 eV, or by 0.3 for an early metal's d and 0.7 for a metal's p."}, "notes": ["Our DFT code projects the states on free atoms' orbitals, made orthogonal by Löwdin's method, and our own script averages over energy, so counts and shares are approximate.", "A shell's centre is the mean energy of the middle 80% of its filled states, over all its element's atoms, and its marks are the means around their 10% and 90% points. Its count includes its share of the bonds, so a formally empty shell has one too.", "Energies are from the Fermi level, and states are counted down to −17 eV. A shell may have gaps between its marks, so its centre is a mean and needn't be a level. Weight in a distant band can pull a mark far out, and the centre too.", "Densities of states are of both spins, and are converged to about 5%, except beside narrow peaks and in dips. Those at the Fermi level are averaged over about 0.1 eV, so beside a steep edge they take in its tail.", "The rest of the states lies in shells that aren't named, such as most elements' outer s, or in no orbital, as between the atoms. Most metals' empty p shells aren't projected on, so their neighbours' counts and shares take in part of that weight.", "The d shells of Y and Sc are wide enough to take in part of the neighbours' states, so their weight in the filled states and at the Fermi level can be too high."], "values": {"filled_shells": {"Y 4d": {"electrons_per_atom": 2.3, "centre_eV": -1.44, "lower_mark_eV": -4.8, "upper_mark_eV": -0.2}, "Sc 3d": {"electrons_per_atom": 1.8, "centre_eV": -1.41, "lower_mark_eV": -4.7, "upper_mark_eV": -0.3}, "C 2p": {"electrons_per_atom": 3.6, "centre_eV": -2.22, "lower_mark_eV": -3.6, "upper_mark_eV": -1.1}}, "states_at_the_fermi_level_per_eV_per_atom": 0.66, "mean_states_per_eV_per_atom_in_ranges_from_the_fermi_level": {"−1.5 to 0 eV": 0.74, "−0.3 to 0 eV": 0.73, "0 to 0.3 eV": 0.72, "0 to 1.5 eV": 0.7}, "shares_at_the_fermi_level_percent": {"Sc 3d": 40, "Y 4d": 35, "C 2p": 1, "the rest": 24}, "states_at_the_fermi_level_per_eV_per_atom_of_its_element": {"Y 4d": 1.15, "Sc 3d": 0.65, "C 2p": 0.037}}, "structure": {"cell": {"a": 4.597, "c": 5.037}, "sites": [["Y", "1a", 0, 0, 0], ["Sc", "2e", 0, 0.5, 0.5], ["Mg", "1c", 0.5, 0.5, 0], ["C", "1b", 0, 0, 0.5]], "relaxed_in": "r²SCAN", "starting_structure": "a calculated one from the Alexandria database"}, "ground_state": {"method": "r²SCAN", "program": "our DFT code", "energy_above_hull_meV_per_atom": 35, "magnetic_order": "none"}, "notes_on_the_results": {"notes": ["Within 1.5 eV of the Fermi level the density of states, per eV and atom and averaged over about 0.1 eV, is highest (1.21) at −0.45 eV. It stays above half of that from −0.93 to +0.28 eV. Within 1.5 eV of the Fermi level it is lowest (0.42) at +0.45 eV."]}, "run_times": {"this_property": ["Our DFT code, r²SCAN single point with density of states (5 atoms, 448 k-points, 2,548-point k-mesh for the density of states): 18 s on 4 vCPUs (AMD EPYC)."]}}